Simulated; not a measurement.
{"formula": "CsBiZn2Br8", "space_group": "R-3", "property": "electric field gradients and quadrupole couplings", "method": {"name": "r²SCAN+rVV10", "program": "dft", "known_error": "In our tests on 74 crystals, 83 quadrupole couplings of various elements lay typically 10% from the measured ones, and within 25% four times in five, though small ones can be far off."}, "notes": ["The gradients are for atoms at rest. Vzz is the tensor's principal value of largest size. A coupling is the size of eQVzz/h, for the isotope's tabulated quadrupole moment Q (Stone, IAEA, INDC(NDS)-0833, 2021, and for Bi arXiv:2503.19488). A site's number counts its element's sites in the structure's order. The gradients are calculated with harder PAW data than usual, which can change the gradients at elements other than Bi by about a tenth.", "Spin–orbit coupling is left out, which can move the gradients at and beside Bi. In our tests it moved some heavy elements' by next to nothing, and Bi's in Bi₂Se₃ by over half.", "The remaining notes are on the crystal's structure and ground state.", "Without spin–orbit coupling, the gap in r²SCAN+rVV10 of a compound of Pb, Bi or Po can be far wider than the real one, as it is in PbTe and Bi₂Te₃.", "With spin–orbit coupling a gap in r²SCAN+rVV10 is usually too narrow, so it needn't be nearer the real one than the gap without."], "caution": "Some of these results are doubtful; see the notes after them.", "structure": {"cell": {"a": 6.765, "c": 29.25}, "sites": [["Cs", "3a", 0, 0, 0], ["Bi", "3b", 0, 0, 0.5], ["Zn", "6c", 0, 0, 0.2525], ["Br", "6c", 0, 0, 0.3319], ["Br", "18f", 0.0064, 0.3189, 0.8897]], "relaxed_in": "r²SCAN+rVV10", "starting_structure": "a calculated one from the Alexandria database"}, "values": {"sites": {"Cs": {"Vzz_1e21_V_per_m2": 3.61, "asymmetry": 0.0, "isotope": "133Cs", "quadrupole_coupling_size_MHz": 0.299, "highest_NQR_line_MHz": 0.064}, "Bi": {"Vzz_1e21_V_per_m2": -0.28, "asymmetry": 0.0, "Vzz_axis": "along c", "isotope": "209Bi", "quadrupole_coupling_size_MHz": 2.88, "highest_NQR_line_MHz": 0.48}, "Zn": {"Vzz_1e21_V_per_m2": -4.47, "asymmetry": 0.0, "isotope": "67Zn", "quadrupole_coupling_size_MHz": 13.2, "highest_NQR_line_MHz": 3.96}, "Br1": {"Vzz_1e21_V_per_m2": 29.6, "asymmetry": 0.0, "isotope": "79Br", "quadrupole_coupling_size_MHz": 221, "highest_NQR_line_MHz": 111}, "Br2": {"Vzz_1e21_V_per_m2": 26.3, "asymmetry": 0.85, "isotope": "79Br", "quadrupole_coupling_size_MHz": 196, "highest_NQR_line_MHz": 109}}}, "ground_state": {"method": "r²SCAN+rVV10", "program": "dft", "energy_above_hull_meV_per_atom": 27, "magnetic_order": "none"}, "notes_on_the_results": {"notes": ["By Löwdin's projections, Bi's p orbital along the axis of Vzz holds 0.66 electrons, and the two across it 0.66 each on average. These counts move charge from anions to cations, so they compare only between sites with like neighbours, and to about 0.03 electron. In our tests an imbalance of under 0.2 electron followed the gradient poorly.", "Where the asymmetry is near 1, Vzz's sign and axis say little."]}, "run_times": {"this_property": ["r²SCAN+rVV10 single point with electric field gradients (12 atoms, 108 k-points, 800 eV cutoff): 2.5 min on 4 vCPUs (Intel Xeon).", "r²SCAN+rVV10 single point (12 atoms, 108 k-points): 41 s on 4 vCPUs (Intel Xeon).", "Together these used 13 vCPU-minutes."]}}